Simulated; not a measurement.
{"formula": "V6O11", "space_group": "Cmcm", "property": "band gap", "method": {"name": "HSE06, without phonons or spin–orbit coupling", "program": "dft", "known_error": "In our tests on seven magnetic oxides of Ti or V, HSE06's gap was 0.9 to 2.2 eV wider than the measured one."}, "notes": ["HSE06 can hold up moments and open a false gap in a compound that is really a metal, as many with one d electron or a mixed valence are.", "The remaining notes are on the crystal's structure and ground state.", "r²SCAN+U can choose the wrong magnetic order, or give one to a crystal that really has none."], "caution": "The crystal's structure or ground state is in some doubt; see the notes after the results.", "structure": {"cell": {"a": 5.66, "b": 10.011, "c": 13.162}, "sites": [["V", "4a", 0, 0, 0], ["V", "4c", 0, 0.1694, 0.25], ["V", "8d", 0.25, 0.25, 0], ["V", "8f", 0, 0.5009, 0.1488], ["O", "4c", 0, 0.3396, 0.25], ["O", "8f", 0, 0.1647, 0.0867], ["O", "8f", 0, 0.3264, 0.5762], ["O", "8g", 0.2278, 0.5712, 0.25], ["O", "16h", 0.246, 0.0847, 0.5748]], "relaxed_in": "r²SCAN+U (U = 1 eV on V)", "starting_structure": "a calculated one from the Alexandria database"}, "values": {"band_gap_eV": 0.86, "gap_type": "direct", "valence_top_at": "Γ", "conduction_bottom_at": "Γ", "least_direct_gap_eV": 0.86, "sizes_of_the_largest_moments_within_atomic_spheres_μB": {"V": 1.44}}, "ground_state": {"method": "r²SCAN+U", "program": "dft", "energy_above_hull_meV_per_atom": 54, "band_gap_eV": 0.0, "magnetic_order": "ferromagnetic"}, "notes_on_the_results": {"notes": ["Both edges belong to the majority spin.", "The structure was relaxed as a metal's, since r²SCAN+U leaves it no gap.", "The remaining notes are on the crystal's structure and ground state.", "Another structure of this formula, one from the Materials Project in space group P-1, lies 52 meV per atom below the crystal.", "The crystal comes out as a metal with its U, which suits insulators: a U favours moments, and an order of charges or orbitals that would open a gap can be missed."]}, "run_times": {"this_property": ["HSE06 single point with band energies, 3 runs (34 atoms, 50 k-points, spin-polarised): from 1.9 min (bands at 7 k-points) to 2.6 min (bands at 5 k-points) on 32 vCPUs (AMD EPYC), summing to 7.0 min.", "PBEsol+U single point, 2 runs (34 atoms, 12 k-points, spin-polarised): 18 to 23 s each on 4 vCPUs (AMD EPYC).", "PBEsol+U search for the lowest filling of the orbitals (34 atoms, 12 k-points, spin-polarised, light settings): 6.5 min on 4 vCPUs (AMD EPYC).", "Together these used 4.2 vCPU-hours."]}}